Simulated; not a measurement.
{"formula": "C4H7CdN3O6S", "space_group": "P-1", "property": "electric field gradients and quadrupole couplings", "method": {"name": "r²SCAN+rVV10", "program": "dft", "known_error": "In our tests on 74 crystals, 83 quadrupole couplings of various elements lay typically 10% from the measured ones, and within 25% four times in five, though small ones can be far off."}, "notes": ["The gradients are for atoms at rest. Vzz is the tensor's principal value of largest size. A coupling is the size of eQVzz/h, for the isotope's tabulated quadrupole moment Q (Stone, IAEA, INDC(NDS)-0833, 2021). A site's number counts its element's sites in the structure's order.", "Our tests had no ²H, and no ¹⁴N in a molecule. Where water or a CH₃, NH₃ or NH₄ group turns, a measured coupling is an average, and can be far smaller.", "The remaining notes are on the crystal's structure and ground state.", "The gap in r²SCAN+rVV10 is typically 20 to 30% too narrow, by our tests."], "caution": "Some of these results are doubtful; see the notes after them.", "values": {"sites": {"Cd": {"Vzz_1e21_V_per_m2": -5.55, "asymmetry": 0.83}, "C1": {"Vzz_1e21_V_per_m2": 3.73, "asymmetry": 0.3}, "C2": {"Vzz_1e21_V_per_m2": -2.67, "asymmetry": 0.36}, "C3": {"Vzz_1e21_V_per_m2": -1.53, "asymmetry": 0.81}, "C4": {"Vzz_1e21_V_per_m2": 3.64, "asymmetry": 0.3}, "O1": {"Vzz_1e21_V_per_m2": -10.3, "asymmetry": 0.8, "isotope": "17O", "quadrupole_coupling_size_MHz": 6.4, "highest_NQR_line_MHz": 1.75}, "O2": {"Vzz_1e21_V_per_m2": -11.7, "asymmetry": 0.57, "isotope": "17O", "quadrupole_coupling_size_MHz": 7.26, "highest_NQR_line_MHz": 2.06}, "O3": {"Vzz_1e21_V_per_m2": -10.7, "asymmetry": 0.8, "isotope": "17O", "quadrupole_coupling_size_MHz": 6.64, "highest_NQR_line_MHz": 1.81}, "O4": {"Vzz_1e21_V_per_m2": -12.4, "asymmetry": 0.87, "isotope": "17O", "quadrupole_coupling_size_MHz": 7.65, "highest_NQR_line_MHz": 2.07}, "O5": {"Vzz_1e21_V_per_m2": -14.6, "asymmetry": 0.76, "isotope": "17O", "quadrupole_coupling_size_MHz": 9.01, "highest_NQR_line_MHz": 2.48}, "O6": {"Vzz_1e21_V_per_m2": -11.6, "asymmetry": 0.49, "isotope": "17O", "quadrupole_coupling_size_MHz": 7.2, "highest_NQR_line_MHz": 2.07}, "N1": {"Vzz_1e21_V_per_m2": -8.41, "asymmetry": 0.88, "Vzz_axis": "at 34° to its shortest bond (to C)", "isotope": "14N", "quadrupole_coupling_size_MHz": 4.16, "highest_NQR_line_MHz": 4.04}, "N2": {"Vzz_1e21_V_per_m2": 3.8, "asymmetry": 0.76, "Vzz_axis": "at 89° to the line to its nearest atom, an H", "isotope": "14N", "quadrupole_coupling_size_MHz": 1.88, "highest_NQR_line_MHz": 1.77}, "N3": {"Vzz_1e21_V_per_m2": 6.24, "asymmetry": 0.76, "Vzz_axis": "at 76° to the line to its nearest atom, an H", "isotope": "14N", "quadrupole_coupling_size_MHz": 3.08, "highest_NQR_line_MHz": 2.9}, "H1": {"Vzz_1e21_V_per_m2": 2.92, "asymmetry": 0.08, "isotope": "2H", "quadrupole_coupling_size_MHz": 0.202, "highest_NQR_line_MHz": 0.155}, "H2": {"Vzz_1e21_V_per_m2": 3.72, "asymmetry": 0.13, "isotope": "2H", "quadrupole_coupling_size_MHz": 0.257, "highest_NQR_line_MHz": 0.201}, "H3": {"Vzz_1e21_V_per_m2": 3.82, "asymmetry": 0.1, "isotope": "2H", "quadrupole_coupling_size_MHz": 0.264, "highest_NQR_line_MHz": 0.205}, "H4": {"Vzz_1e21_V_per_m2": 3.83, "asymmetry": 0.12, "isotope": "2H", "quadrupole_coupling_size_MHz": 0.264, "highest_NQR_line_MHz": 0.206}, "H5": {"Vzz_1e21_V_per_m2": 2.28, "asymmetry": 0.2, "isotope": "2H", "quadrupole_coupling_size_MHz": 0.158, "highest_NQR_line_MHz": 0.126}, "H6": {"Vzz_1e21_V_per_m2": 1.92, "asymmetry": 0.15, "isotope": "2H", "quadrupole_coupling_size_MHz": 0.133, "highest_NQR_line_MHz": 0.105}, "H7": {"Vzz_1e21_V_per_m2": 3.13, "asymmetry": 0.13, "isotope": "2H", "quadrupole_coupling_size_MHz": 0.217, "highest_NQR_line_MHz": 0.169}, "S": {"Vzz_1e21_V_per_m2": 23.0, "asymmetry": 0.64, "isotope": "33S", "quadrupole_coupling_size_MHz": 38.5, "highest_NQR_line_MHz": 20.5}}}, "structure": {"cell": {"a": 6.135, "b": 8.382, "c": 9.814, "alpha": 66.99, "beta": 83.76, "gamma": 77.98}, "sites": [["Cd", "2i", 0.054, 0.2307, 0.3614], ["C", "2i", 0.0616, 0.5604, 0.4322], ["C", "2i", 0.2516, 0.1056, 0.813], ["C", "2i", 0.3993, 0.0261, 0.1697], ["C", "2i", 0.4347, 0.9252, 0.5473], ["O", "2i", 0.0999, 0.6986, 0.4399], ["O", "2i", 0.1141, 0.5145, 0.3248], ["O", "2i", 0.2253, 0.9607, 0.5387], ["O", "2i", 0.255, 0.575, 0.7784], ["O", "2i", 0.3164, 0.6283, 0.0429], ["O", "2i", 0.4527, 0.2183, 0.3748], ["N", "2i", 0.3626, 0.2295, 0.7313], ["N", "2i", 0.3891, 0.9486, 0.8751], ["N", "2i", 0.4205, 0.8548, 0.2562], ["H", "2i", 0.0731, 0.1241, 0.8289], ["H", "2i", 0.2346, 0.5888, 0.1372], ["H", "2i", 0.2835, 0.4612, 0.7686], ["H", "2i", 0.2891, 0.5643, 0.9842], ["H", "2i", 0.2939, 0.7908, 0.3198], ["H", "2i", 0.3462, 0.8255, 0.9436], ["H", "2i", 0.383, 0.6322, 0.7287], ["S", "2i", 0.1587, 0.176, 0.1206]], "relaxed_in": "r²SCAN+rVV10", "starting_structure": "a measured one from the Crystallography Open Database"}, "ground_state": {"method": "r²SCAN+rVV10", "program": "dft", "energy_above_hull_meV_per_atom": 136, "magnetic_order": "none"}, "notes_on_the_results": {"notes": ["By Löwdin's projections, N1's p orbital along the axis of Vzz holds 1.53 electrons, and the two across it 1.12 each on average; N2's p orbital along the axis of Vzz holds 1.17 electrons, and the two across it 1.40 each on average; N3's p orbital along the axis of Vzz holds 1.06 electrons, and the two across it 1.40 each on average. These counts move charge from anions to cations, so they compare only between sites with like neighbours, and to about 0.03 electron. In our tests such counts followed large changes of a gradient, but not always those of about 10%.", "Where the asymmetry is near 1, Vzz's sign and axis say little.", "The remaining notes are on the crystal's structure and ground state.", "Its volume ends 5% smaller than in the measured structure from which it began. The calculation leaves out thermal and zero-point expansion."]}, "run_times": {"this_property": ["r²SCAN+rVV10 single point with electric field gradients (44 atoms, 96 k-points): 21 s on 16 vCPUs (AMD EPYC).", "r²SCAN+rVV10 single point (44 atoms, 96 k-points): 35 s on 16 vCPUs (AMD EPYC).", "Together these used 15 vCPU-minutes."]}}